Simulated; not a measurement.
{"formula": "Zr3Co2RhGa3", "space_group": "P-62m", "property": "magnetocrystalline anisotropy and orbital moments", "method": {"name": "r²SCAN with spin–orbit coupling, in the projected form, by second variation, summed by tetrahedra, without the spins' canting", "program": "dft", "known_error": "On 20 ferromagnetic metals in our tests, given their measured structures and orders, it had the measured easy direction for 16 and the anisotropy constant within a factor of two for 10, but another order can reverse its sign. r²SCAN has no unique form for spins that can tilt. On 60 random magnets with small cells, in the DFT code but with smearing, older PAW data and coarser k-meshes, the spin–orbit part in its multicollinear form, which we trust less, differed from the projected form's by a median of 21%, and had the other sign for 6."}, "notes": ["The anisotropy is for 0 K, and includes the dipolar energy. We haven't tested the orbital moments against measurements.", "The remaining notes are on the crystal's structure and ground state.", "r²SCAN puts the magnetic metals Cr, Fe and Co too low in energy beside many of their compounds, so one that has been made can seem unstable, most of all where that element is among its competing phases.", "r²SCAN can give a metal moments that are too large, or that the real one lacks, and can choose the wrong order."], "structure": {"cell": {"a": 7.053, "c": 3.344}, "sites": [["Zr", "3f", 0.4022, 0, 0], ["Co", "2d", "1/3", "2/3", 0.5], ["Rh", "1a", 0, 0, 0], ["Ga", "3g", 0.7256, 0, 0.5]], "relaxed_in": "r²SCAN", "starting_structure": "a calculated one from the Open Quantum Materials Database"}, "values": {"anisotropy_constant_MJ_per_m3": 0.19, "anisotropy_energy_meV_per_magnetic_atom": 0.086, "easy_axis": "c", "direction_is_clear_of_the_k_point_error": true, "orbital_moments_μB": {"spins along c": {"Co": 0.045}, "spins along a": {"Co": 0.05}}}, "ground_state": {"method": "r²SCAN", "program": "dft", "energy_above_hull_meV_per_atom": 7, "magnetic_order": "antiferromagnetic"}, "notes_on_the_results": {"notes": ["In the calculated order, spins are parallel out to 3.34 Å, and opposed in all of the Co–Co pairs at 4.07 Å and in all at 5.27 Å. The real crystal's pattern can be another.", "Spin–orbit coupling is added to the collinear state by second variation. In r²SCAN the spin moments within atomic spheres are Co ±1.07 μB.", "The easy axis is c. Spins at right angles to it, along a, cost 0.086 meV per magnetic atom more, so K = 0.192 MJ/m³, to within about 0.042 from the k-points and how they are summed.", "In meV per magnetic atom, the energy along a less that along c is made of +0.100 from spin–orbit coupling in second variation with smearing, −0.017 from removing the smearing and +0.003 from the dipolar fields between the atoms (without a sample's shape). Half the change in each element's spin–orbit energy is Zr +0.026, Co +0.034, Rh +0.017, Ga +0.014. That splits what two elements cause together equally between them, and would add up to the first part if second order were exact.", "Orbital moments are means over a site's atoms, projected on orthogonalised (Löwdin) atomic orbitals, in second variation, and positive where parallel to the atom's spin.", "The dipolar part is summed over the spin density of the run without spin–orbit coupling. It leaves out each atom's field on itself, taking an atom to be all the points that lie nearest to it.", "In its projected form, r²SCAN sees the spin density only along the direction that is being tested, so a tilt of the spins away from that direction has no exchange field. Symmetry lets the spins cant when they lie along some of these directions. The projected form leaves out the energy of that canting, which can exceed the whole anisotropy, and reverse its sign.", "The finest k-mesh has 2,376 points. The directions' energies are summed on it by tetrahedra, which have no smearing but converge more slowly with the k-mesh. The density, the spin and orbital moments and the elements' shares have a Gaussian smearing of 0.1 eV. The PAW data and the cutoff, of 561 eV, are the defaults of the DFT code."]}, "run_times": {"this_property": ["r²SCAN single point (9 atoms, 297 k-points, spin-polarised): 38 s on 4 vCPUs (Intel Xeon).", "NumPy and SciPy, dipolar sum over the spin density: 7 s on 4 vCPUs (Intel Xeon).", "r²SCAN single point with force-theorem magnetic anisotropy, continued from the converged state (9 atoms, 297 k-points, 2,376-point k-mesh for the non-self-consistent bands, spin-polarised): 5.0 min on 4 vCPUs (Intel Xeon).", "Together these used 23 vCPU-minutes."]}}